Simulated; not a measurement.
{"formula": "HfTe4", "space_group": "P4/mcc", "property": "band gap", "method": {"name": "HSE06, without phonons or spin–orbit coupling, but for the values that name the coupling", "program": "dft", "known_error": "In our tests HSE06 closed several narrow gaps, of up to 0.3 eV, and an optical one of 0.75 eV. A zero can also be false where the real crystal has a lower symmetry."}, "notes": ["The calculation keeps the crystal's symmetry, so it could miss a gap that needs orbitals or charges to order, or atoms to pair."], "structure": {"cell": {"a": 6.577, "c": 7.235}, "sites": [["Hf", "2a", 0, 0, 0.25], ["Te", "8m", 0.1396, 0.331, 0]], "relaxed_in": "r²SCAN+rVV10", "starting_structure": "a calculated one, made by putting other elements into a structure from the Materials Project or the Crystallography Open Database and relaxing it with the learned potential PET-OMat"}, "values": {"band_gap_eV": 0.0, "band_gap_with_spin_orbit_eV": 0.0}, "ground_state": {"method": "r²SCAN+rVV10", "program": "dft", "energy_above_hull_meV_per_atom": 20, "band_gap_eV": 0.0, "band_gap_with_spin_orbit_eV": 0.0, "magnetic_order": "none"}, "notes_on_the_results": {"notes": ["When HSE06 is made self-consistent with spin–orbit coupling, there is still no gap."]}, "run_times": {"this_property": ["HSE06 single point with band energies (10 atoms, 54 k-points, bands at 7 k-points): 2.6 min on 16 vCPUs (AMD EPYC).", "r²SCAN+SOC single point with band energies (10 atoms, 5×5×5 k-mesh, with a search for the band edges over many further k-points): 17 s on 16 vCPUs (AMD EPYC).", "HSE06+SOC single point with band energies (10 atoms, 54 k-points, bands at 4 k-points): 13 min on 16 vCPUs (AMD EPYC).", "r²SCAN single point, 2 runs (10 atoms): 7 s (36 k-points) and 24 s (288 k-points) on 4 vCPUs.", "r²SCAN single point with band energies (10 atoms, 150 k-points, bands at 98 k-points): 15 s on 16 vCPUs (AMD EPYC).", "Together these used 4.4 vCPU-hours."]}}